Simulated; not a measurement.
{"material": "amorphous Ge₃₄As₂₈Te₃₈", "nominal_atomic_percent": {"As": 28.0, "Ge": 34.0, "Te": 38.0}, "how_its_cells_were_made": "A learned potential (a NEP) cooled 6 melts of about 100 atoms (starting temperature 1200 K) at 0.7 K/ps, under 0.3 GPa, and another, PET-MAD, annealed them. VASP, in r²SCAN+rVV10 without spin, then relaxed each glass's atoms and volume at 0 K. The melts were cooled under a load, which was chosen to bring six trial glasses near their measured densities. So fast a quench leaves more disorder than a real glass has, and the composition may really crystallise or unmix.", "cells": 6, "density": {"method": "The volume that VASP's r²SCAN+rVV10 gave after the learned potential's quench.", "known_error": "It was about 4% under the measured density in 32 chalcogenide glasses and films.", "g_per_cm3": 5.25}, "thermal_conductivity": {"method": "Calculated by the harmonic theory of Allen and Feldman, in r²SCAN+rVV10 without spin, by our plane-wave PAW DFT code. That relaxed each cell's atoms again at its volume, to 0.003 eV/Å, and found its force constants by perturbation theory, at 300 eV and Γ. They were interpolated to 4×4×4 wavevectors, with the long-ranged forces of the Born charges. Those forces are left out in cells 1, 4, 5 and 6, where the filled and empty levels at that k-point, which may be a defect's, lie within 0.5 eV, and the levels there are smeared by 0.05 eV. A mode's diffusivity sums its couplings to the others by the heat flux, and we gave that sum's delta function a Gaussian's standard deviation of 0.37 to 0.38 meV, which is four spacings of the lower half of the modes. The modes have Bose–Einstein statistics, and the structure is frozen at every temperature. Anharmonicity, the long free paths of sound waves, any electrons' heat and a film's interfaces are left out.", "known_error": "It usually reads low, and it failed its check on changes. For about 35 chalcogenide glasses and films at room temperature, it gave a median of about 0.75 of the measured value, and 0.6 to 1.15 for eight in ten. Most bulk selenides read about 0.7, as did Ge₂Sb₂Te₅, the best-measured film, while one laboratory's films and two Te-rich glasses mostly read high. It followed the changes among bulk Ge–Ga–Se glasses, but among like tellurides it did worse than assuming none. Other temperatures are unchecked, and many such glasses soften or crystallise below 600 K.", "numerical_tests": "In tests on about ten chalcogenide cells, another k-point moved the value at 300 K by up to 4%, and the recommended 500 eV by about 1% at most. Leaving out the Born charges' forces lowered it by 2 to 6%. VASP's force constants, with our own sum, gave 7% more in one cell. Twice the atoms moved GeSe₂'s by −1 ± 3%.", "at_300_k_w_per_m_k": 0.156, "its_standard_error_over_the_cells": 0.003, "by_cell_at_300_k_w_per_m_k": {"1": 0.147, "2": 0.157, "3": 0.149, "4": 0.159, "5": 0.157, "6": 0.167}, "thermal_diffusivity_at_300_k_mm2_per_s": 0.117, "by_temperature_w_per_m_k": {"100 K": 0.143, "150 K": 0.15, "200 K": 0.153, "250 K": 0.155, "300 K": 0.156, "400 K": 0.157, "500 K": 0.157, "600 K": 0.157}}, "minimum_thermal_conductivity": {"method": "Cahill and Pohl's formula, for comparison, with the speeds of sound from Voigt's averages of VASP's r²SCAN+rVV10 elastic constants. For those a learned potential proposed how the ions follow a strain.", "known_error": "It reads high. For about 35 chalcogenides, the value at 300 K was a median 1.3 times the measured one, and 1.1 to 2.1 for eight in ten. Such cells' Young's moduli average about 14% under the measured ones, so the speeds are probably a little low.", "longitudinal_and_transverse_speeds_km_per_s": [2.65, 1.48], "at_300_k_w_per_m_k": 0.32, "at_high_temperature_w_per_m_k": 0.33}, "thermodynamics": {"method": "Our harmonic sums over the same r²SCAN+rVV10 modes of our DFT code, at constant volume.", "known_error": "They weren't checked against measurements. They leave out anharmonicity, expansion, the glass transition and the configurational entropy.", "heat_capacity_j_per_g_k": {"100 K": 0.193, "150 K": 0.226, "200 K": 0.241, "250 K": 0.249, "300 K": 0.254, "400 K": 0.259, "500 K": 0.261, "600 K": 0.262}, "vibrational_entropy_at_300_k_j_per_k_and_mole_of_atoms": 42.3, "zero_point_energy_mev_per_atom": 24.4}, "vibrations": {"method": "Our sums over the same harmonic r²SCAN+rVV10 modes and Allen–Feldman diffusivities of our DFT code, with the cells pooled. A participation ratio is 1 where all atoms share a mode's energy equally.", "known_error": "They weren't checked against measurements. In four cells of various glasses, VASP's wavenumbers agreed within about 5 cm⁻¹ (root mean square). So small a cell describes the lowest band poorly, and overstates a localised mode's participation ratio.", "columns": ["per cent of the modes", "their mean diffusivity in mm²/s", "per cent of the conductivity at 300 K", "their mean participation ratio at Γ", "per cent of the infrared intensity at Γ, by the Born charges of cells 2 and 3"], "by_wavenumber_per_cm": {"0 to 20": [1.5, 0.666, 8.9, 0.25, 0.5], "20 to 40": [8.2, 0.319, 23.4, 0.39, 4.1], "40 to 60": [12.5, 0.223, 24.7, 0.41, 5.2], "60 to 80": [13.1, 0.164, 19.0, 0.46, 6.4], "80 to 100": [10.2, 0.116, 10.3, 0.43, 5.9], "100 to 120": [5.9, 0.074, 3.8, 0.32, 6.4], "120 to 140": [4.9, 0.036, 1.5, 0.19, 5.1], "140 to 160": [5.3, 0.028, 1.3, 0.17, 9.3], "160 to 180": [5.8, 0.022, 1.1, 0.14, 11.1], "180 to 200": [6.0, 0.021, 1.1, 0.12, 8.6], "200 to 220": [8.8, 0.03, 2.2, 0.17, 15.6], "220 to 240": [8.6, 0.024, 1.7, 0.16, 12.8], "240 to 260": [6.4, 0.018, 0.9, 0.11, 6.7], "260 to 280": [2.5, 0.007, 0.1, 0.06, 2.1], "280 to 300": [0.3, 0.0, 0.0, 0.03, 0.2]}}, "run_times": ["r²SCAN+rVV10 relaxation, perturbation theory and Allen–Feldman sums in our DFT code, 4 runs (100 atoms): 934 to 1,076 s each on 16 vCPUs (AMD EPYC).", "r²SCAN+rVV10 relaxation, perturbation theory with a field and Allen–Feldman sums in our DFT code, 2 runs (100 atoms): 1,081 to 1,184 s each on 16 vCPUs (AMD EPYC)."]}